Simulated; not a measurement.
{"formula": "CuAsO4", "space_group": "C2/m", "property": "lattice thermal conductivity", "of": {"temperature_K": 600}, "method": {"name": "the phonons' Boltzmann equation with three-phonon, four-phonon and isotope scattering, and wave-like tunnelling between branches, on forces from r²SCAN+rVV10", "program": "The DFT code, phono3py 4.13 and FourPhonon 1.3, with our own scripts for the force constants", "known_error": "In our test of r²SCAN+rVV10 near 300 K on 14 crystals of layers or chains, and none of molecules, it was typically a factor of 1.4 from the measured value, and mostly too high."}, "notes": ["The conductivity is a mean over directions, for the perfect lattice as it is at 0 K, whether or not that survives to this temperature.", "The force constants were fitted to the forces in 244 randomly displaced supercells, with Born charges found by perturbation theory with r²SCAN.", "Across weak bonds the value is the least sure: in three layered crystals, other random supercells moved it by 11 to 24%, and the ratio of the best direction to the worst by up to 37%.", "The strongest bonds set the cubic forces' share, which says little of a loosely held atom.", "The carriers' medians are weighted by the heat that each mode carries, and that of the free path needn't be the product of the other two. These medians follow whichever modes still carry the heat, so more scattering can raise them.", "The carriers' speed along a direction is only its part that way, and the figures that name no direction are of the mean.", "Branches are counted from the lowest at each wavevector.", "The phonons' mesh has 1,890 wavevectors, and a listed mode's share of the heat is that of all its equivalent wavevectors together. The modes nearest Γ also stand for the longer waves that the mesh misses, so their shares, and those of the lowest frequencies, depend on the mesh.", "Tunnelling between branches is in the conductivity, and is left out of the shares of the heat and of the medians.", "The grains' walls are taken to scatter every phonon. The values by axis within one grain include tunnelling.", "The crystal is taken as perfectly ordered, and any mixing of its elements on one kind of site, as in a solid solution, would usually lower the conductivity, and greatly if their masses differ widely.", "An element's sites are numbered in the order in which the structure lists them.", "Wavevectors q are in the reciprocal axes of the conventional cell.", "The remaining notes are on the crystal's structure and ground state.", "In our tests on oxides and fluorides of Cu or Ag that is beyond divalent, the gap in r²SCAN+rVV10 was typically 45 to 65% narrower than HSE06's, which may itself be too wide."], "caution": "The crystal's structure or ground state is in some doubt; see the notes after the results.", "values": {"conductivity_W_per_m_K": 20, "conductivity_by_axis_W_per_m_K": {"a": 5.0, "b": 43, "c": 14}, "principal_conductivities_W_per_m_K": [1.7, 14, 43], "isotopically_pure_conductivity_W_per_m_K": 20, "conductivity_in_100_nm_grains_W_per_m_K": 14, "conductivity_by_axis_within_one_100_nm_grain_W_per_m_K": {"a": 3.5, "b": 32, "c": 10}, "frequency_below_which_heat_is_carried_in_100_nm_grains_cm-1": {"50%": 150, "90%": 370}, "percent_of_heat_by_the_lowest_three_branches_in_100_nm_grains": 53, "lattice_thermal_diffusivity_mm2_per_s": 5.5, "isochoric_heat_capacity_MJ_per_m3_K": 3.56, "heat_carriers": {"median_free_path_nm": 22, "median_speed_km_per_s": 4.6, "median_lifetime_ps": 4.4, "percent_of_heat_capacity_that_carries_half_the_heat": 2.8}, "heat_carriers_along_the_best_direction": {"median_speed_km_per_s": 4.6, "median_lifetime_ps": 4.2, "percent_of_heat_capacity_that_carries_half_the_heat": 1.9}, "heat_carriers_along_the_worst_direction": {"median_speed_km_per_s": 1.2, "median_lifetime_ps": 6.3, "percent_of_heat_capacity_that_carries_half_the_heat": 0.67}, "frequency_below_which_heat_is_carried_cm-1": {"50%": 122, "90%": 304}, "percent_of_heat_by_frequency_cm-1": {"0 to 50": 11, "50 to 100": 28, "100 to 150": 20, "150 to 200": 15, "200 to 250": 9, "250 to 300": 6, "300 to 350": 2, "350 to 400": 2, "400 to 450": 2, "over 450": 4}, "percent_of_heat_by_branch": {"1": 13, "2": 21, "3": 26, "4": 14, "5": 8, "6": 5, "7 to 18": 11}, "modes_that_carry_the_most_heat": [{"branch": 3, "at": "q = (1/5, 1/21, 0)", "equivalent_wavevectors": 4, "frequency_cm-1": 59, "speed_km_per_s": 9.6, "lifetime_ps": 30, "percent_of_heat": 3.7}, {"branch": 3, "at": "q = (0, 1/21, 0)", "equivalent_wavevectors": 2, "frequency_cm-1": 58, "speed_km_per_s": 9.8, "lifetime_ps": 34, "percent_of_heat": 2.0}, {"branch": 3, "at": "q = (2/5, 1/21, 0)", "equivalent_wavevectors": 4, "frequency_cm-1": 61, "speed_km_per_s": 8.9, "lifetime_ps": 17, "percent_of_heat": 1.4}, {"branch": 3, "at": "q = (0, 1/21, 1/9)", "equivalent_wavevectors": 4, "frequency_cm-1": 72, "speed_km_per_s": 8.9, "lifetime_ps": 13, "percent_of_heat": 1.4}, {"branch": 2, "at": "q = (0, 1/21, 0)", "equivalent_wavevectors": 2, "frequency_cm-1": 32, "speed_km_per_s": 5.5, "lifetime_ps": 66, "percent_of_heat": 1.2}, {"branch": 2, "at": "q = (0, 0, 1/9)", "equivalent_wavevectors": 2, "frequency_cm-1": 33, "speed_km_per_s": 5.4, "lifetime_ps": 51, "percent_of_heat": 1.2}, {"branch": 3, "at": "q = (1/5, 1/21, −1/9)", "equivalent_wavevectors": 4, "frequency_cm-1": 75, "speed_km_per_s": 8.6, "lifetime_ps": 10, "percent_of_heat": 1.0}, {"branch": 2, "at": "q = (1/5, 1/21, 0)", "equivalent_wavevectors": 4, "frequency_cm-1": 37, "speed_km_per_s": 4.8, "lifetime_ps": 29, "percent_of_heat": 0.9}], "heat_capacity_weighted_anharmonic_linewidth_percent_of_frequency": 2.0, "cubic_forces_at_classical_thermal_displacements_percent_of_harmonic": 18, "four_phonon_percent_of_heat_carrying_phonons_scattering": 10, "tunnelling_percent_of_conductivity": 2}, "structure": {"cell": {"a": 9.242, "b": 2.711, "c": 5.917, "beta": 122.2}, "sites": [["Cu", "2a", 0, 0, 0], ["As", "2d", 0, 0.5, 0.5], ["O", "4i", 0.1514, 0, 0.586], ["O", "4i", 0.4394, 0, 0.1384]], "relaxed_in": "r²SCAN+rVV10", "starting_structure": "a calculated one from the Alexandria database"}, "ground_state": {"method": "r²SCAN+rVV10", "program": "dft", "energy_above_hull_meV_per_atom": 95, "magnetic_order": "none"}, "notes_on_the_results": {"notes": ["The direction of the lowest principal value lies 1° from the normal to b and c.", "The conductivity would be 15% higher without four-phonon scattering, and 13% lower in the relaxation-time approximation.", "Our own correction for the longest sound waves, which phono3py's mesh samples poorly, gives 6% of the conductivity.", "By the fitted force constants, the lowest optical mode at Γ is 144 cm⁻¹, with 56% of its kinetic energy on Cu, 28% on As and 16% on O (13% on O1); and the lowest mode of the waves that double the cell, at the zone-boundary point q = (1, 0, 0), is 22 cm⁻¹, moving the atoms mostly along b, with 35% of its kinetic energy on As, 34% on Cu and 31% on O (17% on O2 and 15% on O1). Under 40 cm⁻¹ the fit can be off by tens of cm⁻¹, and can hide a weak instability. A mode can be low because its atoms are heavy, so these shares needn't show which atom is held most loosely.", "A separate calculation of its harmonic spectrum, by frozen waves, found no imaginary mode at its own wavevectors.", "The remaining notes are on the crystal's structure and ground state.", "Another structure of this formula, one built by analogy with a form of AuAsO₄, in space group C2/c, lies 16 meV per atom below the crystal."]}, "run_times": {"this_property": ["Drawing of randomly displaced supercells: 2 s on 4 vCPUs (AMD EPYC).", "r²SCAN+rVV10 single point, 218 runs: from 7 s (18 atoms, 24 k-points) to 23 s (30 atoms, 18 k-points) on 4 vCPUs (AMD EPYC), summing to 50 min.", "r²SCAN+rVV10 single point, 30 runs: from 6 s (30 atoms, 24 k-points) to 13 s (30 atoms, 48 k-points) on 16 vCPUs (AMD EPYC), summing to 4.5 min.", "r²SCAN DFPT permittivity and Born charges with their ground state (6 atoms, 400 k-points, further k-points of its own for the field's response): 12 s on 16 vCPUs (AMD EPYC).", "phono3py and FourPhonon, phonon Boltzmann transport with three-phonon scattering and randomly sampled four-phonon processes, after a fit of force constants to given forces (6 atoms, 1,890 three-phonon q-points): 7.5 min on 16 vCPUs (AMD EPYC).", "Together these used 6.6 vCPU-hours."]}}